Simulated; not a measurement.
{"material": "amorphous Zr₀.₆Be₀.₄O₁.₆ on 4H-SiC", "family": "amorphous insulators on GaN and silicon carbide", "design": {"channel": "4H-SiC", "host": "Zr", "guest": "Be", "share": 0.4, "nitrogen": 0}, "what": "one periodic stack of amorphous Zr₀.₆Be₀.₄O₁.₆ and 4H-SiC(0001), with two interfaces", "formula": "Be16Zr24C120H24O76Si120", "method": "Quenched from the melt with the learned potential PET-MAD, and partly relaxed in r²SCAN with the channel's inner planes held. The barriers use this stack's line-up, HSE06 edges for the channel, and dielectric-dependent PBE0 edges for the vibrating glass. The channel is two mirrored halves, whose backs are capped with hydrogen and face each other across a gap.", "check_against_measurements": {"summary": "Barriers for holes were compared with 18 photoemission values from three groups, mostly of simple oxides on GaN. A change of insulator within one group's values was 0.63 eV off, against 1.03 eV for predicting no change, but among the metal oxides alone it was hardly better than predicting no change. Barriers for electrons failed the same check (1.6 eV off, no better than no change), and oxynitrides, the interface's own dipole and the other properties are unchecked.", "properties": {"barrier for holes": {"bar": "missed, with an error in a change of 0.63 eV, where 0.5 was allowed and predicting no change gives 1.03", "least_change_taken_as_resolved": "0.65 eV"}}, "failed": {"barrier for electrons": "an error in a change of 1.63 eV, against a bar of 0.50 and 1.60 for predicting no change"}}, "known_limit": "Against 12 measured cases on GaN and SiC, ten of this method's conduction edges were within about 0.8 eV, as often high as low. MgO's was about 3 eV too low, and that of an oxide of Al and Ti 1.5 eV too high. So a change in the barrier for electrons between insulators was no better than predicting none.", "caveats": ["By our own rule, a cell is partly crystallised if its cations' strongest Bragg peak is over half a perfect crystal's. Glassy ones have 0.15 to 0.4 of it, and some lie between.", "The hybrid's gaps of these glasses can miss those of real films by about 2 eV either way. Silica's is 9.9 eV against a measured 8.9 (Afanas'ev and Stesmans, 2000), and MgO's barriers on GaN are 2.3 eV for holes and 0.1 for electrons, against a measured 1.2 and 2.8 (Supardan and colleagues, 2019)."], "quench_ps": 14.1, "partly_crystallised": false, "strongest_bragg_peak_of_the_cations": 0.185, "barriers_ev": {"electrons": 0.803, "holes": 2.082}, "r2scan_gap_at_one_k_point_ev": 2.696, "largest_force_left_ev_angstrom": 0.073, "structure_from_learned_potential": {"lattice_angstrom": [[9.228, 5.328, 0.0], [-9.228, 5.328, 0.0], [0.0, 0.0, 43.19]], "sites_fractional": [["Si", 0.0041, 0.5064, 0.6325], ["Si", 0.1655, 0.8335, 0.6335], ["Si", 0.0074, 0.0019, 0.637], ["Si", 0.1635, 0.3309, 0.6349], ["Si", 0.3302, 0.6675, 0.6349], ["Si", 0.3379, 0.1705, 0.6349], ["Si", 0.4964, 0.5037, 0.6372], ["Si", 0.6703, 0.8386, 0.6366], ["Si", 0.5023, 0.0044, 0.6349], ["Si", 0.6736, 0.3409, 0.6345], ["Si", 0.8342, 0.6691, 0.6336], ["Si", 0.8356, 0.1748, 0.6358], ["C", 0.1693, 0.671, 0.6188], ["C", 0.334, 0.0019, 0.6204], ["C", 0.1695, 0.1682, 0.6206], ["C", 0.3307, 0.5004, 0.6209], ["C", 0.5006, 0.8347, 0.6214], ["C", 0.5037, 0.3394, 0.6216], ["C", 0.6649, 0.669, 0.6212], ["C", 0.8392, 0.0064, 0.6226], ["C", 0.6689, 0.1708, 0.6201], ["C", 0.8367, 0.5045, 0.6186], ["C", 0.0009, 0.8365, 0.6198], ["C", 0.001, 0.3362, 0.6198], ["Si", 0.1672, 0.6674, 0.5756], ["Si", 0.3334, 0.0004, 0.5764], ["Si", 0.1668, 0.1666, 0.5766], ["Si", 0.3329, 0.5, 0.5767], ["Si", 0.5, 0.8333, 0.5769], ["Si", 0.5008, 0.3348, 0.577], ["Si", 0.6657, 0.6668, 0.577], ["Si", 0.8347, 0.0013, 0.5774], ["Si", 0.6673, 0.1674, 0.5764], ["Si", 0.8336, 0.5006, 0.5757], ["Si", 0.0, 0.8342, 0.5762], ["Si", 0.9999, 0.3333, 0.5762], ["C", 0.1667, 0.5, 0.5618], ["C", 0.3333, 0.8333, 0.5618], ["C", 0.1667, 1.0, 0.5618], ["C", 0.3333, 0.3333, 0.5618], ["C", 0.5, 0.6667, 0.5618], ["C", 0.5, 0.1667, 0.5618], ["C", 0.6667, 0.5, 0.5618], ["C", 0.8333, 0.8333, 0.5618], ["C", 0.6667, 1.0, 0.5618], ["C", 0.8333, 0.3333, 0.5618], ["C", 0.0, 0.6667, 0.5618], ["C", 0.0, 0.1667, 0.5618], ["Si", 0.1667, 0.5, 0.5179], ["Si", 0.3333, 0.8333, 0.5179], ["Si", 0.1667, 1.0, 0.5179], ["Si", 0.3333, 0.3333, 0.5179], ["Si", 0.5, 0.6667, 0.5179], ["Si", 0.5, 0.1667, 0.5179], ["Si", 0.6667, 0.5, 0.5179], ["Si", 0.8333, 0.8333, 0.5179], ["Si", 0.6667, 1.0, 0.5179], ["Si", 0.8333, 0.3333, 0.5179], ["Si", 0.0, 0.6667, 0.5179], ["Si", 0.0, 0.1667, 0.5179], ["C", 0.1667, 0.6667, 0.5033], ["C", 0.3333, 0.0, 0.5033], ["C", 0.1667, 0.1667, 0.5033], ["C", 0.3333, 0.5, 0.5033], ["C", 0.5, 0.8333, 0.5033], ["C", 0.5, 0.3333, 0.5033], ["C", 0.6667, 0.6667, 0.5033], ["C", 0.8333, 0.0, 0.5033], ["C", 0.6667, 0.1667, 0.5033], ["C", 0.8333, 0.5, 0.5033], ["C", 0.0, 0.8333, 0.5033], ["C", 0.0, 0.3333, 0.5033], ["Si", 0.1667, 0.6667, 0.4596], ["Si", 0.3333, 0.0, 0.4596], ["Si", 0.1667, 0.1667, 0.4596], ["Si", 0.3333, 0.5, 0.4596], ["Si", 0.5, 0.8333, 0.4596], ["Si", 0.5, 0.3333, 0.4596], ["Si", 0.6667, 0.6667, 0.4596], ["Si", 0.8333, 0.0, 0.4596], ["Si", 0.6667, 0.1667, 0.4596], ["Si", 0.8333, 0.5, 0.4596], ["Si", 0.0, 0.8333, 0.4596], ["Si", 0.0, 0.3333, 0.4596], ["C", 1.0, 0.5, 0.4452], ["C", 0.1667, 0.8333, 0.4452], ["C", 0.0, 0.0, 0.4452], ["C", 0.1667, 0.3333, 0.4452], ["C", 0.3333, 0.6667, 0.4452], ["C", 0.3333, 0.1667, 0.4452], ["C", 0.5, 0.5, 0.4452], ["C", 0.6667, 0.8333, 0.4452], ["C", 0.5, 1.0, 0.4452], ["C", 0.6667, 0.3333, 0.4452], ["C", 0.8333, 0.6667, 0.4452], ["C", 0.8333, 0.1667, 0.4452], ["Si", 1.0, 0.5, 0.4013], ["Si", 0.1667, 0.8333, 0.4013], ["Si", 0.0, 0.0, 0.4013], ["Si", 0.1667, 0.3333, 0.4013], ["Si", 0.3333, 0.6667, 0.4013], ["Si", 0.3333, 0.1667, 0.4013], ["Si", 0.5, 0.5, 0.4013], ["Si", 0.6667, 0.8333, 0.4013], ["Si", 0.5, 1.0, 0.4013], ["Si", 0.6667, 0.3333, 0.4013], ["Si", 0.8333, 0.6667, 0.4013], ["Si", 0.8333, 0.1667, 0.4013], ["C", 0.1667, 0.6667, 0.3867], ["C", 0.3333, 0.0, 0.3867], ["C", 0.1667, 0.1667, 0.3867], ["C", 0.3333, 0.5, 0.3867], ["C", 0.5, 0.8333, 0.3867], ["C", 0.5, 0.3333, 0.3867], ["C", 0.6667, 0.6667, 0.3867], ["C", 0.8333, 0.0, 0.3867], ["C", 0.6667, 0.1667, 0.3867], ["C", 0.8333, 0.5, 0.3867], ["C", 0.0, 0.8333, 0.3867], ["C", 0.0, 0.3333, 0.3867], ["H", 0.1667, 0.6667, 0.3619], ["H", 0.3333, 0.0, 0.3619], ["H", 0.1667, 0.1667, 0.3619], ["H", 0.3333, 0.5, 0.3619], ["H", 0.5, 0.8333, 0.3619], ["H", 0.5, 0.3333, 0.3619], ["H", 0.6667, 0.6667, 0.3619], ["H", 0.8333, 0.0, 0.3619], ["H", 0.6667, 0.1667, 0.3619], ["H", 0.8333, 0.5, 0.3619], ["H", 0.0, 0.8333, 0.3619], ["H", 0.0, 0.3333, 0.3619], ["Si", 0.9991, 0.5023, 0.0011], ["Si", 0.1624, 0.832, 0.0003], ["Si", 0.0012, 0.0071, 0.0002], ["Si", 0.1639, 0.337, 0.9998], ["Si", 0.3352, 0.6647, 0.9979], ["Si", 0.3287, 0.165, 0.9986], ["Si", 0.4989, 0.5, 0.9984], ["Si", 0.6718, 0.8402, 0.001], ["Si", 0.4994, 0.0008, 0.9976], ["Si", 0.6706, 0.3352, 0.9988], ["Si", 0.8329, 0.6755, 0.0019], ["Si", 0.8319, 0.1693, 0.0027], ["C", 0.1687, 0.6667, 0.0137], ["C", 0.3323, 0.9998, 0.0132], ["C", 0.1672, 0.1712, 0.0143], ["C", 0.3342, 0.5001, 0.014], ["C", 0.5, 0.8345, 0.0129], ["C", 0.5011, 0.3336, 0.0121], ["C", 0.6627, 0.6679, 0.0145], ["C", 0.8355, 0.0047, 0.0161], ["C", 0.664, 0.1678, 0.0145], ["C", 0.8332, 0.5047, 0.0143], ["C", 0.0006, 0.8397, 0.0154], ["C", 0.9985, 0.3366, 0.0155], ["Si", 0.1675, 0.6666, 0.058], ["Si", 0.3334, 0.0001, 0.0576], ["Si", 0.1669, 0.1674, 0.0581], ["Si", 0.3338, 0.5001, 0.0579], ["Si", 0.4995, 0.8335, 0.0575], ["Si", 0.5002, 0.3333, 0.0574], ["Si", 0.6653, 0.6666, 0.0584], ["Si", 0.8339, 0.0007, 0.059], ["Si", 0.6654, 0.1666, 0.0582], ["Si", 0.8331, 0.5005, 0.0583], ["Si", 0.0004, 0.8349, 0.0587], ["Si", 0.0001, 0.3341, 0.0588], ["C", 0.1667, 0.5, 0.0727], ["C", 0.3333, 0.8333, 0.0727], ["C", 0.1667, 1.0, 0.0727], ["C", 0.3333, 0.3333, 0.0727], ["C", 0.5, 0.6667, 0.0727], ["C", 0.5, 0.1667, 0.0727], ["C", 0.6667, 0.5, 0.0727], ["C", 0.8333, 0.8333, 0.0727], ["C", 0.6667, 1.0, 0.0727], ["C", 0.8333, 0.3333, 0.0727], ["C", 0.0, 0.6667, 0.0727], ["C", 0.0, 0.1667, 0.0727], ["Si", 0.1667, 0.5, 0.1166], ["Si", 0.3333, 0.8333, 0.1166], ["Si", 0.1667, 1.0, 0.1166], ["Si", 0.3333, 0.3333, 0.1166], ["Si", 0.5, 0.6667, 0.1166], ["Si", 0.5, 0.1667, 0.1166], ["Si", 0.6667, 0.5, 0.1166], ["Si", 0.8333, 0.8333, 0.1166], ["Si", 0.6667, 1.0, 0.1166], ["Si", 0.8333, 0.3333, 0.1166], ["Si", 0.0, 0.6667, 0.1166], ["Si", 0.0, 0.1667, 0.1166], ["C", 0.1667, 0.6667, 0.1312], ["C", 0.3333, 0.0, 0.1312], ["C", 0.1667, 0.1667, 0.1312], ["C", 0.3333, 0.5, 0.1312], ["C", 0.5, 0.8333, 0.1312], ["C", 0.5, 0.3333, 0.1312], ["C", 0.6667, 0.6667, 0.1312], ["C", 0.8333, 0.0, 0.1312], ["C", 0.6667, 0.1667, 0.1312], ["C", 0.8333, 0.5, 0.1312], ["C", 0.0, 0.8333, 0.1312], ["C", 0.0, 0.3333, 0.1312], ["Si", 0.1667, 0.6667, 0.1749], ["Si", 0.3333, 0.0, 0.1749], ["Si", 0.1667, 0.1667, 0.1749], ["Si", 0.3333, 0.5, 0.1749], ["Si", 0.5, 0.8333, 0.1749], ["Si", 0.5, 0.3333, 0.1749], ["Si", 0.6667, 0.6667, 0.1749], ["Si", 0.8333, 0.0, 0.1749], ["Si", 0.6667, 0.1667, 0.1749], ["Si", 0.8333, 0.5, 0.1749], ["Si", 0.0, 0.8333, 0.1749], ["Si", 0.0, 0.3333, 0.1749], ["C", 1.0, 0.5, 0.1893], ["C", 0.1667, 0.8333, 0.1893], ["C", 0.0, 0.0, 0.1893], ["C", 0.1667, 0.3333, 0.1893], ["C", 0.3333, 0.6667, 0.1893], ["C", 0.3333, 0.1667, 0.1893], ["C", 0.5, 0.5, 0.1893], ["C", 0.6667, 0.8333, 0.1893], ["C", 0.5, 1.0, 0.1893], ["C", 0.6667, 0.3333, 0.1893], ["C", 0.8333, 0.6667, 0.1893], ["C", 0.8333, 0.1667, 0.1893], ["Si", 1.0, 0.5, 0.2332], ["Si", 0.1667, 0.8333, 0.2332], ["Si", 0.0, 0.0, 0.2332], ["Si", 0.1667, 0.3333, 0.2332], ["Si", 0.3333, 0.6667, 0.2332], ["Si", 0.3333, 0.1667, 0.2332], ["Si", 0.5, 0.5, 0.2332], ["Si", 0.6667, 0.8333, 0.2332], ["Si", 0.5, 1.0, 0.2332], ["Si", 0.6667, 0.3333, 0.2332], ["Si", 0.8333, 0.6667, 0.2332], ["Si", 0.8333, 0.1667, 0.2332], ["C", 0.1667, 0.6667, 0.2478], ["C", 0.3333, 0.0, 0.2478], ["C", 0.1667, 0.1667, 0.2478], ["C", 0.3333, 0.5, 0.2478], ["C", 0.5, 0.8333, 0.2478], ["C", 0.5, 0.3333, 0.2478], ["C", 0.6667, 0.6667, 0.2478], ["C", 0.8333, 0.0, 0.2478], ["C", 0.6667, 0.1667, 0.2478], ["C", 0.8333, 0.5, 0.2478], ["C", 0.0, 0.8333, 0.2478], ["C", 0.0, 0.3333, 0.2478], ["H", 0.1667, 0.6667, 0.2726], ["H", 0.3333, 0.0, 0.2726], ["H", 0.1667, 0.1667, 0.2726], ["H", 0.3333, 0.5, 0.2726], ["H", 0.5, 0.8333, 0.2726], ["H", 0.5, 0.3333, 0.2726], ["H", 0.6667, 0.6667, 0.2726], ["H", 0.8333, 0.0, 0.2726], ["H", 0.6667, 0.1667, 0.2726], ["H", 0.8333, 0.5, 0.2726], ["H", 0.0, 0.8333, 0.2726], ["H", 0.0, 0.3333, 0.2726], ["O", 0.0227, 0.7412, 0.8395], ["Zr", 0.1713, 0.0684, 0.924], ["Zr", 0.2946, 0.3609, 0.876], ["O", 0.7906, 0.6249, 0.8032], ["Zr", 0.9842, 0.6775, 0.9324], ["O", 0.2731, 0.0052, 0.7931], ["O", 0.7079, 0.8694, 0.9637], ["Be", 0.429, 0.1349, 0.7937], ["O", 0.6773, 0.8533, 0.6739], ["O", 0.1432, 0.2273, 0.7948], ["O", 0.9647, 0.9926, 0.7377], ["O", 0.9621, 0.4822, 0.8079], ["Be", 0.5963, 0.3435, 0.7617], ["O", 0.1334, 0.8099, 0.9634], ["Zr", 0.7682, 0.7824, 0.9265], ["O", 0.6934, 0.8479, 0.779], ["O", 0.5561, 0.1378, 0.8141], ["Zr", 0.4763, 0.9913, 0.9131], ["O", 0.2073, 0.9686, 0.7224], ["O", 0.2976, 0.6518, 0.6733], ["O", 0.9161, 0.3222, 0.9153], ["O", 0.8309, 0.1699, 0.9643], ["Zr", 0.7727, 0.9607, 0.8208], ["Zr", 0.2034, 0.8279, 0.8696], ["O", 0.1685, 0.0011, 0.8633], ["O", 0.9876, 0.8511, 0.9129], ["Zr", 0.3771, 0.1805, 0.7173], ["Be", 0.862, 0.3718, 0.6847], ["O", 0.706, 0.3594, 0.672], ["O", 0.1147, 0.7152, 0.7804], ["O", 0.7011, 0.7007, 0.7241], ["Be", 0.4418, 0.6748, 0.8895], ["O", 0.2315, 0.7065, 0.8356], ["O", 0.1084, 0.638, 0.9043], ["O", 0.948, 0.9061, 0.803], ["O", 0.4435, 0.2723, 0.7771], ["Zr", 0.2976, 0.4892, 0.7029], ["O", 0.1124, 0.2097, 0.9035], ["O", 0.0998, 0.3679, 0.86], ["O", 0.5555, 0.8773, 0.8285], ["O", 0.0103, 0.5139, 0.6707], ["Be", 0.12, 0.9271, 0.6908], ["O", 0.4332, 0.0149, 0.8628], ["O", 0.4143, 0.8032, 0.7744], ["O", 0.8344, 0.6659, 0.6709], ["O", 0.8227, 0.1722, 0.8014], ["O", 0.3467, 0.1703, 0.6727], ["Be", 0.4371, 0.5948, 0.9395], ["Be", 0.8476, 0.0372, 0.9508], ["O", 0.428, 0.5941, 0.8564], ["Be", 0.896, 0.7601, 0.8252], ["O", 0.2767, 0.9519, 0.9132], ["Be", 0.6453, 0.7862, 0.7057], ["Zr", 0.2725, 0.8605, 0.7548], ["O", 0.1505, 0.317, 0.6732], ["O", 0.3365, 0.644, 0.9599], ["O", 0.3423, 0.2617, 0.8392], ["Zr", 0.9099, 0.1673, 0.8838], ["Zr", 0.6177, 0.5702, 0.8369], ["O", 0.8412, 0.2032, 0.6745], ["Be", 0.155, 0.6706, 0.6863], ["Be", 0.7075, 0.2202, 0.7963], ["O", 0.5043, 0.0021, 0.9598], ["Zr", 0.1448, 0.0591, 0.821], ["O", 0.679, 0.4083, 0.8364], ["Be", 0.0769, 0.6582, 0.8162], ["Be", 0.56, 0.0179, 0.8416], ["O", 0.7306, 0.3577, 0.778], ["Zr", 0.7485, 0.5412, 0.7077], ["Zr", 0.6355, 0.0565, 0.7101], ["O", 0.9714, 0.1038, 0.8426], ["O", 0.7654, 0.5729, 0.915], ["Zr", 0.5759, 0.39, 0.9237], ["O", 0.1528, 0.8158, 0.6719], ["O", 0.1711, 0.6787, 0.7236], ["O", 0.5931, 0.2277, 0.9026], ["O", 0.5699, 0.373, 0.728], ["O", 0.0344, 0.0007, 0.6752], ["O", 0.4745, 0.5053, 0.6752], ["Zr", 0.006, 0.1733, 0.7138], ["O", 0.694, 0.3366, 0.9601], ["O", 0.8543, 0.4203, 0.7184], ["Zr", 0.3274, 0.3926, 0.7726], ["O", 0.9936, 0.0236, 0.9619], ["O", 0.3989, 0.5547, 0.7415], ["O", 0.3197, 0.5106, 0.9104], ["O", 0.7217, 0.0897, 0.8602], ["O", 0.8326, 0.6946, 0.9645], ["O", 0.5655, 0.6935, 0.9142], ["Zr", 0.1278, 0.4664, 0.9286], ["Zr", 0.383, 0.6792, 0.8153], ["O", 0.4091, 0.8017, 0.8944], ["O", 0.9847, 0.4922, 0.9619], ["O", 0.5731, 0.8576, 0.7252], ["O", 0.5371, 0.4459, 0.8785], ["O", 0.7639, 0.7777, 0.8464], ["O", 0.5008, 0.5013, 0.9593], ["O", 0.2535, 0.2718, 0.728], ["O", 0.8256, 0.9992, 0.9147], ["O", 0.3114, 0.1568, 0.9611], ["O", 0.5122, 0.0167, 0.6723], ["Be", 0.5575, 0.8241, 0.76], ["O", 0.9008, 0.6523, 0.7416], ["Zr", 0.5116, 0.2406, 0.8583], ["Zr", 0.0058, 0.5242, 0.7508], ["Zr", 0.033, 0.3246, 0.8155], ["O", 0.484, 0.5483, 0.8014], ["O", 0.4853, 0.0729, 0.7376], ["O", 0.3585, 0.2429, 0.9043], ["Zr", 0.8515, 0.8076, 0.7587], ["Be", 0.8313, 0.3077, 0.9472], ["O", 0.2129, 0.4915, 0.7936], ["Be", 0.7957, 0.4742, 0.8068], ["O", 0.8235, 0.1398, 0.7317], ["O", 0.1496, 0.3495, 0.9626], ["O", 0.093, 0.3901, 0.7304]]}, "structure_after_r2scan": {"lattice_angstrom": [[9.228, 5.328, 0.0], [-9.228, 5.328, 0.0], [0.0, 0.0, 43.19]], "sites_fractional": [["Si", 0.0013, 0.5012, 0.6322], ["Si", 0.1635, 0.8293, 0.633], ["Si", 0.0064, 0.9992, 0.6366], ["Si", 0.1662, 0.332, 0.6358], ["Si", 0.3288, 0.6661, 0.6341], ["Si", 0.3374, 0.1683, 0.6357], ["Si", 0.5003, 0.5115, 0.6379], ["Si", 0.6694, 0.837, 0.6359], ["Si", 0.5015, 0.0023, 0.6345], ["Si", 0.6725, 0.337, 0.6337], ["Si", 0.8333, 0.6654, 0.6337], ["Si", 0.8355, 0.1707, 0.6348], ["C", 0.1667, 0.6674, 0.6183], ["C", 0.3328, 0.9997, 0.6206], ["C", 0.1693, 0.1673, 0.6213], ["C", 0.3318, 0.5, 0.621], ["C", 0.5, 0.8333, 0.621], ["C", 0.5028, 0.3399, 0.6227], ["C", 0.6673, 0.67, 0.6208], ["C", 0.8384, 0.0031, 0.6222], ["C", 0.6678, 0.1676, 0.6195], ["C", 0.8356, 0.5018, 0.6182], ["C", 0.9998, 0.8339, 0.6198], ["C", 0.0022, 0.3337, 0.6197], ["Si", 0.1666, 0.6668, 0.5754], ["Si", 0.3331, 0.9999, 0.5765], ["Si", 0.1669, 0.1666, 0.577], ["Si", 0.3331, 0.4997, 0.5768], ["Si", 0.4999, 0.8329, 0.5767], ["Si", 0.5004, 0.3352, 0.5774], ["Si", 0.6661, 0.6669, 0.5768], ["Si", 0.8346, 0.0005, 0.5772], ["Si", 0.667, 0.1668, 0.5762], ["Si", 0.8336, 0.5002, 0.5756], ["Si", 0.9997, 0.8337, 0.5762], ["Si", 0.0004, 0.3331, 0.5762], ["C", 0.1667, 0.5, 0.5618], ["C", 0.3333, 0.8333, 0.5618], ["C", 0.1667, 1.0, 0.5618], ["C", 0.3333, 0.3333, 0.5618], ["C", 0.5, 0.6667, 0.5618], ["C", 0.5, 0.1667, 0.5618], ["C", 0.6667, 0.5, 0.5618], ["C", 0.8333, 0.8333, 0.5618], ["C", 0.6667, 1.0, 0.5618], ["C", 0.8333, 0.3333, 0.5618], ["C", 0.0, 0.6667, 0.5618], ["C", 0.0, 0.1667, 0.5618], ["Si", 0.1667, 0.5, 0.5179], ["Si", 0.3333, 0.8333, 0.5179], ["Si", 0.1667, 1.0, 0.5179], ["Si", 0.3333, 0.3333, 0.5179], ["Si", 0.5, 0.6667, 0.5179], ["Si", 0.5, 0.1667, 0.5179], ["Si", 0.6667, 0.5, 0.5179], ["Si", 0.8333, 0.8333, 0.5179], ["Si", 0.6667, 1.0, 0.5179], ["Si", 0.8333, 0.3333, 0.5179], ["Si", 0.0, 0.6667, 0.5179], ["Si", 0.0, 0.1667, 0.5179], ["C", 0.1667, 0.6667, 0.5033], ["C", 0.3333, 0.0, 0.5033], ["C", 0.1667, 0.1667, 0.5033], ["C", 0.3333, 0.5, 0.5033], ["C", 0.5, 0.8333, 0.5033], ["C", 0.5, 0.3333, 0.5033], ["C", 0.6667, 0.6667, 0.5033], ["C", 0.8333, 0.0, 0.5033], ["C", 0.6667, 0.1667, 0.5033], ["C", 0.8333, 0.5, 0.5033], ["C", 0.0, 0.8333, 0.5033], ["C", 0.0, 0.3333, 0.5033], ["Si", 0.1667, 0.6667, 0.4596], ["Si", 0.3333, 0.0, 0.4596], ["Si", 0.1667, 0.1667, 0.4596], ["Si", 0.3333, 0.5, 0.4596], ["Si", 0.5, 0.8333, 0.4596], ["Si", 0.5, 0.3333, 0.4596], ["Si", 0.6667, 0.6667, 0.4596], ["Si", 0.8333, 0.0, 0.4596], ["Si", 0.6667, 0.1667, 0.4596], ["Si", 0.8333, 0.5, 0.4596], ["Si", 0.0, 0.8333, 0.4596], ["Si", 0.0, 0.3333, 0.4596], ["C", 1.0, 0.5, 0.4452], ["C", 0.1667, 0.8333, 0.4452], ["C", 0.0, 0.0, 0.4452], ["C", 0.1667, 0.3333, 0.4452], ["C", 0.3333, 0.6667, 0.4452], ["C", 0.3333, 0.1667, 0.4452], ["C", 0.5, 0.5, 0.4452], ["C", 0.6667, 0.8333, 0.4452], ["C", 0.5, 1.0, 0.4452], ["C", 0.6667, 0.3333, 0.4452], ["C", 0.8333, 0.6667, 0.4452], ["C", 0.8333, 0.1667, 0.4452], ["Si", 1.0, 0.5, 0.4013], ["Si", 0.1667, 0.8333, 0.4013], ["Si", 0.0, 0.0, 0.4013], ["Si", 0.1667, 0.3333, 0.4013], ["Si", 0.3333, 0.6667, 0.4013], ["Si", 0.3333, 0.1667, 0.4013], ["Si", 0.5, 0.5, 0.4013], ["Si", 0.6667, 0.8333, 0.4013], ["Si", 0.5, 1.0, 0.4013], ["Si", 0.6667, 0.3333, 0.4013], ["Si", 0.8333, 0.6667, 0.4013], ["Si", 0.8333, 0.1667, 0.4013], ["C", 0.1667, 0.6667, 0.3867], ["C", 0.3333, 0.0, 0.3867], ["C", 0.1667, 0.1667, 0.3867], ["C", 0.3333, 0.5, 0.3867], ["C", 0.5, 0.8333, 0.3867], ["C", 0.5, 0.3333, 0.3867], ["C", 0.6667, 0.6667, 0.3867], ["C", 0.8333, 0.0, 0.3867], ["C", 0.6667, 0.1667, 0.3867], ["C", 0.8333, 0.5, 0.3867], ["C", 0.0, 0.8333, 0.3867], ["C", 0.0, 0.3333, 0.3867], ["H", 0.1667, 0.6667, 0.3619], ["H", 0.3333, 0.0, 0.3619], ["H", 0.1667, 0.1667, 0.3619], ["H", 0.3333, 0.5, 0.3619], ["H", 0.5, 0.8333, 0.3619], ["H", 0.5, 0.3333, 0.3619], ["H", 0.6667, 0.6667, 0.3619], ["H", 0.8333, 0.0, 0.3619], ["H", 0.6667, 0.1667, 0.3619], ["H", 0.8333, 0.5, 0.3619], ["H", 0.0, 0.8333, 0.3619], ["H", 0.0, 0.3333, 0.3619], ["Si", 1.0, 0.5003, 0.0008], ["Si", 0.1604, 0.8301, 0.9997], ["Si", 0.9994, 0.0015, 0.0005], ["Si", 0.1617, 0.3315, 0.9996], ["Si", 0.334, 0.66, 0.9974], ["Si", 0.3291, 0.1617, 0.9988], ["Si", 0.4973, 0.4946, 0.9984], ["Si", 0.6694, 0.8336, 0.0012], ["Si", 0.4967, 0.9946, 0.9975], ["Si", 0.6708, 0.3292, 0.9986], ["Si", 0.8307, 0.6695, 0.0021], ["Si", 0.8294, 0.1626, 0.0022], ["C", 0.1689, 0.6657, 0.0133], ["C", 0.331, 0.9962, 0.0132], ["C", 0.1663, 0.167, 0.0142], ["C", 0.3322, 0.4955, 0.0138], ["C", 0.4986, 0.8298, 0.0129], ["C", 0.5014, 0.3297, 0.012], ["C", 0.6611, 0.6627, 0.0147], ["C", 0.8337, 0.9997, 0.016], ["C", 0.6624, 0.1622, 0.0143], ["C", 0.8325, 0.4999, 0.014], ["C", 0.9984, 0.8347, 0.0155], ["C", 0.9962, 0.3321, 0.0149], ["Si", 0.1678, 0.6667, 0.0577], ["Si", 0.333, 0.9991, 0.0575], ["Si", 0.1667, 0.1668, 0.058], ["Si", 0.3334, 0.4993, 0.0577], ["Si", 0.4992, 0.8324, 0.0575], ["Si", 0.5004, 0.3326, 0.0573], ["Si", 0.6649, 0.6656, 0.0584], ["Si", 0.8337, 1.0, 0.059], ["Si", 0.6651, 0.1656, 0.0581], ["Si", 0.833, 0.4996, 0.0582], ["Si", 0.0001, 0.8342, 0.0587], ["Si", 0.9995, 0.3333, 0.0585], ["C", 0.1667, 0.5, 0.0727], ["C", 0.3333, 0.8333, 0.0727], ["C", 0.1667, 1.0, 0.0727], ["C", 0.3333, 0.3333, 0.0727], ["C", 0.5, 0.6667, 0.0727], ["C", 0.5, 0.1667, 0.0727], ["C", 0.6667, 0.5, 0.0727], ["C", 0.8333, 0.8333, 0.0727], ["C", 0.6667, 1.0, 0.0727], ["C", 0.8333, 0.3333, 0.0727], ["C", 0.0, 0.6667, 0.0727], ["C", 0.0, 0.1667, 0.0727], ["Si", 0.1667, 0.5, 0.1166], ["Si", 0.3333, 0.8333, 0.1166], ["Si", 0.1667, 1.0, 0.1166], ["Si", 0.3333, 0.3333, 0.1166], ["Si", 0.5, 0.6667, 0.1166], ["Si", 0.5, 0.1667, 0.1166], ["Si", 0.6667, 0.5, 0.1166], ["Si", 0.8333, 0.8333, 0.1166], ["Si", 0.6667, 1.0, 0.1166], ["Si", 0.8333, 0.3333, 0.1166], ["Si", 0.0, 0.6667, 0.1166], ["Si", 0.0, 0.1667, 0.1166], ["C", 0.1667, 0.6667, 0.1312], ["C", 0.3333, 0.0, 0.1312], ["C", 0.1667, 0.1667, 0.1312], ["C", 0.3333, 0.5, 0.1312], ["C", 0.5, 0.8333, 0.1312], ["C", 0.5, 0.3333, 0.1312], ["C", 0.6667, 0.6667, 0.1312], ["C", 0.8333, 0.0, 0.1312], ["C", 0.6667, 0.1667, 0.1312], ["C", 0.8333, 0.5, 0.1312], ["C", 0.0, 0.8333, 0.1312], ["C", 0.0, 0.3333, 0.1312], ["Si", 0.1667, 0.6667, 0.1749], ["Si", 0.3333, 0.0, 0.1749], ["Si", 0.1667, 0.1667, 0.1749], ["Si", 0.3333, 0.5, 0.1749], ["Si", 0.5, 0.8333, 0.1749], ["Si", 0.5, 0.3333, 0.1749], ["Si", 0.6667, 0.6667, 0.1749], ["Si", 0.8333, 0.0, 0.1749], ["Si", 0.6667, 0.1667, 0.1749], ["Si", 0.8333, 0.5, 0.1749], ["Si", 0.0, 0.8333, 0.1749], ["Si", 0.0, 0.3333, 0.1749], ["C", 1.0, 0.5, 0.1893], ["C", 0.1667, 0.8333, 0.1893], ["C", 0.0, 0.0, 0.1893], ["C", 0.1667, 0.3333, 0.1893], ["C", 0.3333, 0.6667, 0.1893], ["C", 0.3333, 0.1667, 0.1893], ["C", 0.5, 0.5, 0.1893], ["C", 0.6667, 0.8333, 0.1893], ["C", 0.5, 1.0, 0.1893], ["C", 0.6667, 0.3333, 0.1893], ["C", 0.8333, 0.6667, 0.1893], ["C", 0.8333, 0.1667, 0.1893], ["Si", 1.0, 0.5, 0.2332], ["Si", 0.1667, 0.8333, 0.2332], ["Si", 0.0, 0.0, 0.2332], ["Si", 0.1667, 0.3333, 0.2332], ["Si", 0.3333, 0.6667, 0.2332], ["Si", 0.3333, 0.1667, 0.2332], ["Si", 0.5, 0.5, 0.2332], ["Si", 0.6667, 0.8333, 0.2332], ["Si", 0.5, 1.0, 0.2332], ["Si", 0.6667, 0.3333, 0.2332], ["Si", 0.8333, 0.6667, 0.2332], ["Si", 0.8333, 0.1667, 0.2332], ["C", 0.1667, 0.6667, 0.2478], ["C", 0.3333, 0.0, 0.2478], ["C", 0.1667, 0.1667, 0.2478], ["C", 0.3333, 0.5, 0.2478], ["C", 0.5, 0.8333, 0.2478], ["C", 0.5, 0.3333, 0.2478], ["C", 0.6667, 0.6667, 0.2478], ["C", 0.8333, 0.0, 0.2478], ["C", 0.6667, 0.1667, 0.2478], ["C", 0.8333, 0.5, 0.2478], ["C", 0.0, 0.8333, 0.2478], ["C", 0.0, 0.3333, 0.2478], ["H", 0.1667, 0.6667, 0.2726], ["H", 0.3333, 0.0, 0.2726], ["H", 0.1667, 0.1667, 0.2726], ["H", 0.3333, 0.5, 0.2726], ["H", 0.5, 0.8333, 0.2726], ["H", 0.5, 0.3333, 0.2726], ["H", 0.6667, 0.6667, 0.2726], ["H", 0.8333, 0.0, 0.2726], ["H", 0.6667, 0.1667, 0.2726], ["H", 0.8333, 0.5, 0.2726], ["H", 0.0, 0.8333, 0.2726], ["H", 0.0, 0.3333, 0.2726], ["O", 0.0122, 0.7027, 0.8378], ["Zr", 0.1654, 0.0414, 0.9265], ["Zr", 0.2837, 0.3284, 0.8762], ["O", 0.7791, 0.583, 0.8022], ["Zr", 0.9754, 0.6647, 0.9329], ["O", 0.2673, 0.9672, 0.7915], ["O", 0.7031, 0.854, 0.9638], ["Be", 0.4247, 0.0955, 0.7923], ["O", 0.6705, 0.8448, 0.674], ["O", 0.1315, 0.1853, 0.7937], ["O", 0.9622, 0.9512, 0.7362], ["O", 0.9525, 0.4437, 0.807], ["Be", 0.5926, 0.3105, 0.7606], ["O", 0.1303, 0.8194, 0.9624], ["Zr", 0.7525, 0.7588, 0.9266], ["O", 0.6783, 0.8085, 0.7762], ["O", 0.5499, 0.0986, 0.8124], ["Zr", 0.4627, 0.9578, 0.913], ["O", 0.1998, 0.9318, 0.7218], ["O", 0.2923, 0.6536, 0.6718], ["O", 0.9069, 0.2968, 0.915], ["O", 0.8196, 0.1491, 0.9638], ["Zr", 0.7619, 0.9227, 0.8186], ["Zr", 0.1952, 0.7898, 0.8682], ["O", 0.1693, 0.964, 0.8596], ["O", 0.974, 0.8341, 0.9128], ["Zr", 0.3734, 0.1447, 0.7176], ["Be", 0.8547, 0.3445, 0.684], ["O", 0.7057, 0.3486, 0.6709], ["O", 0.107, 0.676, 0.7791], ["O", 0.6914, 0.6653, 0.722], ["Be", 0.4252, 0.6426, 0.8885], ["O", 0.2224, 0.6692, 0.8343], ["O", 0.0904, 0.6158, 0.9034], ["O", 0.9364, 0.8655, 0.8012], ["O", 0.4398, 0.2332, 0.7759], ["Zr", 0.2605, 0.4958, 0.7066], ["O", 0.1005, 0.1664, 0.9019], ["O", 0.0894, 0.3309, 0.8593], ["O", 0.5485, 0.8419, 0.828], ["O", 0.0051, 0.5017, 0.6706], ["Be", 0.1051, 0.9041, 0.6916], ["O", 0.4344, 0.9865, 0.8626], ["O", 0.4009, 0.7551, 0.7732], ["O", 0.8307, 0.6544, 0.671], ["O", 0.8156, 0.1333, 0.7985], ["O", 0.3435, 0.1615, 0.6736], ["Be", 0.4255, 0.5756, 0.9392], ["Be", 0.8403, 0.0169, 0.9508], ["O", 0.4171, 0.5588, 0.8563], ["Be", 0.8849, 0.7202, 0.8234], ["O", 0.2677, 0.9258, 0.9118], ["Be", 0.6005, 0.7033, 0.6976], ["Zr", 0.2679, 0.8264, 0.7538], ["O", 0.1628, 0.3255, 0.6745], ["O", 0.3351, 0.6362, 0.9594], ["O", 0.3333, 0.2307, 0.8394], ["Zr", 0.9028, 0.1367, 0.8827], ["Zr", 0.6075, 0.5322, 0.8361], ["O", 0.8412, 0.1903, 0.673], ["Be", 0.1444, 0.6572, 0.6846], ["Be", 0.6997, 0.1803, 0.7943], ["O", 0.4975, 0.9886, 0.9596], ["Zr", 0.133, 0.0173, 0.8188], ["O", 0.6669, 0.3677, 0.8361], ["Be", 0.0688, 0.6211, 0.815], ["Be", 0.5572, 0.9867, 0.8406], ["O", 0.7272, 0.3227, 0.7768], ["Zr", 0.7433, 0.5112, 0.7058], ["Zr", 0.6201, 0.9861, 0.7069], ["O", 0.9604, 0.0657, 0.8412], ["O", 0.7541, 0.5527, 0.916], ["Zr", 0.5637, 0.363, 0.924], ["O", 0.1416, 0.8016, 0.6713], ["O", 0.1666, 0.6345, 0.7218], ["O", 0.5837, 0.1974, 0.9039], ["O", 0.5647, 0.3412, 0.7272], ["O", 0.0306, 0.9939, 0.6754], ["O", 0.4966, 0.5455, 0.6758], ["Zr", 0.0067, 0.1347, 0.714], ["O", 0.6926, 0.3211, 0.9597], ["O", 0.8449, 0.3859, 0.7179], ["Zr", 0.3165, 0.3491, 0.7719], ["O", 0.9906, 0.0136, 0.9621], ["O", 0.3826, 0.5073, 0.7407], ["O", 0.3045, 0.4823, 0.9105], ["O", 0.7188, 0.0618, 0.8581], ["O", 0.8279, 0.6818, 0.9646], ["O", 0.5514, 0.673, 0.9132], ["Zr", 0.1151, 0.4517, 0.9288], ["Zr", 0.3746, 0.641, 0.8144], ["O", 0.3843, 0.765, 0.8927], ["O", 0.999, 0.5045, 0.9619], ["O", 0.5273, 0.7786, 0.721], ["O", 0.5307, 0.4143, 0.8787], ["O", 0.753, 0.7396, 0.8442], ["O", 0.4965, 0.4908, 0.9592], ["O", 0.234, 0.2132, 0.7312], ["O", 0.811, 0.9764, 0.9148], ["O", 0.3169, 0.1543, 0.9611], ["O", 0.5094, 0.0094, 0.672], ["Be", 0.5346, 0.7614, 0.7565], ["O", 0.8947, 0.6192, 0.7407], ["Zr", 0.4986, 0.2047, 0.8587], ["Zr", 0.9822, 0.483, 0.7525], ["Zr", 0.0239, 0.2831, 0.8146], ["O", 0.4764, 0.512, 0.8006], ["O", 0.4741, 0.0205, 0.7367], ["O", 0.3499, 0.2133, 0.9042], ["Zr", 0.8368, 0.7682, 0.7567], ["Be", 0.7982, 0.2613, 0.9436], ["O", 0.2063, 0.4493, 0.7945], ["Be", 0.7851, 0.4343, 0.807], ["O", 0.8101, 0.0814, 0.7276], ["O", 0.1432, 0.3382, 0.9623], ["O", 0.0773, 0.3545, 0.7333]]}, "definitions": "The barrier for holes is the channel's valence edge less the insulator's, and that for electrons is the insulator's conduction edge less the channel's. By our own rule, the glass's valence edge passes over one filled level for every 20 anions, which in oxides usually puts it 0.2 to 0.7 eV under the highest, and with nitrogen can put it further. Its conduction edge passes over up to as many empty levels that are spread over fewer than ten atoms.", "run_times": ["r²SCAN and HSE06 on the channel's crystal (8 atoms): 8 s on 16 vCPUs (Intel Xeon).", "melt, quench and vibrations of the glass with PET-MAD, 6 runs (112 atoms): 928 to 2,908 s each on 4 vCPUs (AMD EPYC, Intel Xeon).", "r²SCAN relaxation of the glass in the DFT code, 6 runs (112 atoms): 123 to 518 s each on 16 vCPUs (AMD EPYC, Intel Xeon).", "levels of the glass in the DFT code, once with HSE06 and twice with dielectric-dependent PBE0, 6 runs (112 atoms): 286 to 449 s each on 16 vCPUs (AMD EPYC, Intel Xeon).", "melt and quench of the insulator on the channel with PET-MAD, 10 runs (284 atoms): 678 to 1,928 s each on 16 vCPUs (Intel Xeon).", "r²SCAN relaxation of the stack in the DFT code, 10 runs (380 atoms): 166 to 550 s each on 16 vCPUs (AMD EPYC, Intel Xeon)."]}